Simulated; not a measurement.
{"formula": "Y2Ti2O7", "space_group": "Fd-3m", "property": "the band gap in LAK, TASK, mTASK or HLE17, semilocal stand-ins for a hybrid", "method": {"name": "a meta-GGA made for gaps, starting from the crystal as relaxed in r²SCAN", "program": "VASP 6.6.1", "settings": {"functional": "HLE17"}, "run_in": "HLE17", "in_general": "Each meta-GGA is self-consistent on the ground state's structure and magnetic order, without spin–orbit coupling. In our tests against measured gaps, mean errors for s–p semiconductors and wide-gap insulators were: TASK +0.1 and −0.5 eV, mTASK +0.4 and +0.5, LAK −0.2 and −2.4, HLE17 −0.3 and −1.7, and r²SCAN −0.6 and −2.5. All were low for oxides with empty d shells, and TASK averaged −0.7 in oxides and fluorides. VASP gives the levels, and our own scripts find the band edges. Any check in GPAW calls Libxc through a wrapper of our own for LAK and HLE17, and makes some of its PAW files afresh.", "caveats": ["HLE17's authors scaled its exchange and correlation empirically, partly to match semiconductors' measured band gaps, and this crystal may have been among those used."]}, "structure": {"origin_choice": 2, "cell": {"a": 10.095}, "sites": [["Y", "16c", 0, 0, 0], ["Ti", "16d", 0.5, 0.5, 0.5], ["O", "8a", 0.125, 0.125, 0.125], ["O", "48f", 0.4204, 0.125, 0.125]], "relaxed_in": "r²SCAN", "starting_structure": "a measured one from the Crystallography Open Database"}, "values": {"band_gap_in_HLE17_in_eV": 2.9, "excess_of_the_least_direct_gap_over_the_band_gap_in_HLE17_in_eV": 0.06}, "notes_on_the_results": {"notes": ["Band gap in HLE17, by VASP, on the structure that r²SCAN gave: 2.90 eV, indirect, from X to Γ. The least direct gap is 2.96 eV, at Γ.", "Band gap in r²SCAN itself, by our DFT code in the ground state: 3.28 eV, indirect, from X to Γ."]}, "run_times": {"this_calculation": ["VASP, HLE17 ground state and band-edge search (22 atoms, 4×4×4 k-mesh): 6.2 min on 16 vCPUs (AMD EPYC)."]}}